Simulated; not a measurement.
{"formula": "Ca4PdAl3", "space_group": "Pmm2", "property": "relaxed structure and formation energy", "method": {"name": "r²SCAN", "program": "dft", "known_error": "On alloys and other crystals with few anions or none in our tests, it missed measured formation enthalpies by 0.05 eV per atom and volumes by 1.5% on average. Its competing phases and elements may have used any of our builds. Put on one zero, their energies agreed within 0.13 meV per atom in nine of ten, but about one magnetic run in fifty ended in another state."}, "notes": ["A learned potential took the relaxation's first steps, and DFT finished it. No distortion of lower symmetry was looked for, except any that an order of spins or orbitals brings, so the crystal may be unstable against one.", "The hull is built from a list of measured and predicted phases of these elements, in the same method. Most of those were relaxed by a learned potential and then loosely by DFT, which in a few left the potential's cell as it was.", "In our tests the cohesive energies of 22 transition metals missed by 0.4 eV per atom on average, and a compound carries its elements' errors in proportion.", "The states at the Fermi level are averaged over about 0.1 eV.", "A label such as Ca1 counts that element's sites, in the structure's order.", "The formation energy is relative to fcc Ca, fcc Pd (ferromagnetic in r²SCAN, unlike the real metal; the moments lower that metal by about 10 meV per Pd atom) and fcc Al.", "Our list of phases has no other structure of this formula, so none was compared."], "values": {"formation_energy_eV_per_atom": -0.381, "energy_above_hull_meV_per_atom": 72, "cohesive_energy_eV_per_atom": 3.28, "band_gap_eV": 0.0, "states_at_fermi_level_per_eV_per_atom": 0.52, "unenhanced_sommerfeld_coefficient_mJ_per_K2_per_mol_of_atoms": 1.23, "density_g_per_cm3": 2.67, "volume_Å3_per_atom": 27.04, "magnetic_order": "none", "dimensions_of_bonding": 3, "is_polar": true, "nearest_neighbours_Å": {"Pd–Al": 2.52, "Al–Al": 2.68, "Ca–Pd": 3.03, "Ca–Al": 3.1}, "neighbours": {"Ca1": "6 Al (4 at 3.23 and 2 at 3.29 Å), 1 Pd at 3.38 Å and 4 Ca at 3.85 Å", "Ca2": "7 Al (4 at 3.22, 2 at 3.27 and 1 at 3.41 Å) and 4 Ca at 3.93 Å", "Ca3": "2 Pd at 3.03 Å, 5 Al (4 at 3.22 and 1 at 3.43 Å) and 6 Ca (2 at 3.92 and 4 at 3.93 Å)", "Ca4": "3 Al (2 at 3.10 and 1 at 3.32 Å), 4 Pd at 3.25 Å and 6 Ca (4 at 3.85 and 2 at 3.92 Å)", "Pd": "2 Al at 2.52 Å (123° apart) and 7 Ca (2 at 3.03, 4 at 3.25 and 1 at 3.38 Å)", "Al1": "2 Pd at 2.52 Å (123° apart) and 7 Ca (2 at 3.10, 4 at 3.22 and 1 at 3.41 Å)", "Al2 and Al3": "2 Al at 2.68 Å (111° apart) and 7 Ca at 3.22 to 3.43 Å"}, "lowest_mixture_of_other_formulas": [{"formula": "Ca2PdAl3", "space_group": "P6_3/mmc", "share_of_atoms": 0.574, "formation_energy_eV_per_atom": -0.598, "structure_is_from": "Alexandria"}, {"formula": "Ca8Al3", "space_group": "P-1", "share_of_atoms": 0.324, "formation_energy_eV_per_atom": -0.185, "structure_is_from": "the Materials Project"}, {"formula": "Ca5Pd2", "space_group": "C2/c", "share_of_atoms": 0.103, "formation_energy_eV_per_atom": -0.484, "structure_is_from": "the Materials Project"}], "energy_above_that_mixture_meV_per_atom": 72}, "structure": {"cell": {"a": 4.244, "b": 4.437, "c": 11.487}, "sites": [["Ca", "1a", 0, 0, 0], ["Ca", "1b", 0, 0.5, 0.3039], ["Ca", "1c", 0.5, 0, 0.5174], ["Ca", "1d", 0.5, 0.5, 0.7984], ["Pd", "1a", 0, 0, 0.7058], ["Al", "1b", 0, 0.5, 0.6012], ["Al", "1c", 0.5, 0, 0.2192], ["Al", "1d", 0.5, 0.5, 0.0876]], "relaxed_in": "r²SCAN", "before_relaxation": {"source": "a calculated one from the Alexandria database", "space_group": "Pmm2", "cell": {"a": 4.238, "b": 4.44, "c": 11.481}, "sites": [["Ca", "1a", 0, 0, 0], ["Ca", "1b", 0, 0.5, 0.3032], ["Ca", "1c", 0.5, 0, 0.5143], ["Ca", "1d", 0.5, 0.5, 0.7984], ["Pd", "1a", 0, 0, 0.7081], ["Al", "1b", 0, 0.5, 0.598], ["Al", "1c", 0.5, 0, 0.2186], ["Al", "1d", 0.5, 0.5, 0.0871]]}}, "notes_on_the_results": {"notes": ["No lower state came from starting with parallel or opposed spins."]}, "run_times": {"relaxation_and_ground_state": ["The learned potential PET-MAD, first guess at the structure, which DFT may not use (8 atoms): 13 s on 4 vCPUs (AMD EPYC).", "r²SCAN single point, 12 runs (8 atoms): from 20 s (168 k-points, light settings) to 46 s (168 k-points, spin-polarised, light settings) on 4 vCPUs (Intel Xeon), summing to 7.2 min.", "r²SCAN relaxation (8 atoms, 196 k-points, 7 steps): 34 s on 16 vCPUs (Intel Xeon).", "r²SCAN single point with band energies (8 atoms, 200 k-points, bands at 207 k-points): 14 s on 16 vCPUs (AMD EPYC).", "Together these used 43 vCPU-minutes."]}}